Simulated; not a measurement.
{"formula": "Er2Ge2O7", "space_group": "P4_12_12", "property": "point defect", "of": {"defect": "interstitial Er"}, "method": {"name": "r²SCAN supercell at one k-point, searched from several starting structures in PBEsol, corrected for its size, and set against HSE06's band edges, with the 4f electrons of Er held in the core, as many as Er³⁺ has", "program": "VASP 6.6.1, with our DFT code for the band edges and the permittivity, and pydefect 0.10.1 for the correction", "known_error": "This sort of defect wasn't checked systematically, but donors' levels deeper than 0.1 eV were 0.4 eV from measured ones on average, and anion vacancies' 0.6 eV; any level at which the 4f shell of Er gains or loses an electron is missing, and so is any charge that needs one; formation energies were 0.5 eV off for Schottky and Frenkel pairs, nearly all in halides, and a like calculation of neutral oxygen vacancies was 0.8 eV off."}, "notes": ["Charges from +3 to +1 were calculated, in a supercell of 88 atoms whose images lie 9.6 Å apart. There, at one mean-value k-point, away from Γ, VASP relaxed nine defect structures with PBEsol, and then, with r²SCAN, the best at each charge that the defect held. A relaxation stops, often at its first step in the second functional, once it is predicted to gain under 4 meV more in the first or 8 meV in the second, and that gain is counted. One that runs out of steps may have up to 50 meV left. The size correction (after Kumagai and Oba) uses a static permittivity of 10.1 to 11.7 by axis.", "Aligned by the mean electrostatic potential, HSE06's valence-band top lies 0.79 eV below r²SCAN's, and its conduction-band bottom 0.34 eV above r²SCAN's, whose gap is 4.65 eV with the supercell's settings. The 4f electrons of Er are held in the core, so any band edge, level or trapping that they would bring is left out. Unless it is said below, a deep level stays put while those edges move, so its depth changes by that edge's shift.", "The remaining notes are on the crystal's structure and ground state.", "A real form can lie above another if it is made at high pressure or temperature. DFT can also misrank two forms, as r²SCAN puts rutile above anatase, and hcp Co above bcc.", "Er is calculated as trivalent, with its 4f electrons held in the core, so their moment and levels are left out. Its PAW file is pslibrary's, regenerated with an added f projector that was set by agreement with VASP.", "The gap in r²SCAN is usually too narrow, but the 4f levels that are left out, above all Pr's and Tb's, can really lie inside a wide gap, and make the real one narrower still."], "caution": "Some of these results are doubtful; see the notes after them.", "values": {"host_band_gap_eV": 5.77, "stable_charges": null, "transition_levels": [{"charges": "+3/+1", "above_valence_band_eV": 3.45, "below_conduction_band_eV": 2.32}], "formation_energy_with_fermi_level_at_valence_band_top_eV": {"+3": -5.67, "+1": 1.23}, "formation_energy_with_fermi_level_in_mid_gap_eV": 2.99, "growth_for_these_energies": {"favours_the_defect": "most", "chemical_potentials_from_elements_at_0_K_eV": {"Er": -5.58}, "in_equilibrium_with": ["elemental Ge", "solid Er₂GeO₅ from the Materials Project"]}, "opposite_growth": {"chemical_potentials_from_elements_at_0_K_eV": {"Er": -8.77}, "in_equilibrium_with": ["O₂ gas at 1000 K and 1 bar", "solid GeO₂ from the Materials Project"], "adds_to_formation_energy_eV": 3.19}}, "structure": {"cell": {"a": 6.754, "c": 12.304}, "sites": [["Er", "8b", 0.1265, 0.3546, 0.1145], ["Ge", "8b", 0.1005, 0.151, 0.6315], ["O", "4a", 0.8041, 0.8041, 0], ["O", "8b", 0.0342, 0.0778, 0.872], ["O", "8b", 0.0645, 0.6623, 0.179], ["O", "8b", 0.1432, 0.3192, 0.2942]], "relaxed_in": "r²SCAN", "starting_structure": "a measured one from the Crystallography Open Database"}, "ground_state": {"method": "r²SCAN", "program": "our DFT code", "energy_above_hull_meV_per_atom": 16, "magnetic_order_without_4f_moments": "none"}, "notes_on_the_results": {"notes": ["The level (+3/+1) takes more than one electron at once (negative U), and there the charge +2 lies 0.24 eV higher with its electron self-trapped (and its self-interaction taken out).", "At a charge of +3, it has 7 O at 2.16 to 2.61 Å, and one O atom has moved 1.2 Å away from it. At a charge of +1, it has 6 O at 2.14 to 2.48 Å, and 2 O atoms have moved 1.1 to 1.2 Å off their sites.", "From its element at 0 K, whatever else that would form, it costs 5.58 eV less.", "The following capture's numbers are only for information, and aren't settled, since one of its two states is never stable. At a charge of +2 the defect can capture a hole from the valence-band top, which frees 3.69 eV. The atoms then move, by 4.5 amu^½ Å in mass-weighted distance, and give 2.09 eV to phonons, so the emission peaks at 1.59 eV. Of that relaxation, 0.41 eV is the correction for the cell's size, mostly for the ions' polarisation beyond it. The motion and its forces are only those within the cell. By the forces that set off that motion, the phonons' mean energy is 50 meV, and so the Huang–Rhys factor is 42. That makes the band 0.76 eV wide at half its height in the cold, and 0.88 eV at 300 K. The two states' parabolas cross 0.30 eV up, which is the classical barrier to capture without light. Any error in HSE06's gap passes into these energies. This capture is at the level (+3/+2), 3.69 eV above the valence-band top and 2.09 eV below the conduction-band bottom. That isn't among the levels above, since the state at a charge of +2 misses being stable by 0.24 eV where it comes nearest. In that state the electron traps itself. 34% of its orbital is on one Ge, with 43% in all on three O nearby. The Ge's 4 bonds to O, of 1.73 to 1.81 Å, lengthen by between 0.06 and 0.32 Å. The Ge moves 0.26 Å relative to those neighbours.", "No run was made at a negative charge, since the search stops where PBEsol shows no level of the defect's own for more electrons, so such a state isn't ruled out.", "A separate search, for the crystal's doping limits, found this defect lower, with a formation energy at the valence-band top of −6.42 eV at a charge of +4. So which charges are stable isn't settled, nor is any level or energy that this undercuts. No charge more negative than +1 was calculated. The defect may rearrange again to take more carriers, so which of those are stable isn't known.", "These numbers aren't settled, and are only for information. The charges that came out stable are +3, +1 and 0. With the Fermi level at the valence-band top, the formation energy came out at 6.95 eV at a charge of 0. Counted from the valence-band top, the runs put the level (+1/0) at 5.72 eV.", "With the Fermi level at the valence-band top, the formation energy is −1.99 eV at a charge of +2. By these runs that charge is never stable.", "O₂ is taken as no richer than at 1000 K and 1 bar, and all else is at 0 K. With the Fermi level less than 1.89 eV above the valence-band top its energy is below zero, so it would form until it had pushed the Fermi level back.", "The size correction reaches 1.6 eV, so the energy at a charge of +3 is less sure. Only its likeliest places were calculated, so a lower one may have been missed. Only the nearest neighbours are listed, so longer bonds may be left out. HSE06 often makes so wide a gap too narrow, by a few tenths of an eV or, in the widest, by over 2 eV, so levels may lie further from one edge or both than is given, and one just inside the true gap may be missed. The edges' error also passes into the formation energies of charged states, and of those with a shallow or localised carrier.", "The remaining notes are on the crystal's structure and ground state.", "The crystal lies 16 meV per atom above another structure of this formula, one built by analogy with a form of Ho₂Ge₂O₇, in space group Fd-3m."]}, "run_times": {"this_property": ["Our DFT code, r²SCAN single point (44 atoms, 16 k-points): 27 s on 4 vCPUs (Intel Xeon).", "Our DFT code, HSE06 single point (44 atoms, 8 k-points): 1.7 min on 16 vCPUs (Intel Xeon).", "Our DFT code, r²SCAN single point with band energies (44 atoms, 75 k-points, bands at 4 k-points): 20 s on 16 vCPUs (Intel Xeon).", "Our DFT code, r²SCAN DFPT Γ-point phonons, permittivity and Born charges with their ground state (44 atoms, 16 k-points, 72-point k-mesh for the field's response in a reduced basis): 38 min on 16 vCPUs (Intel Xeon).", "pydefect, finite-size charge corrections, 20 runs: 2 to 4 s each on 4 vCPUs (AMD EPYC), summing to 50 s.", "Its runs, timed or not, include those on the perfect crystal, and any on an element, but not those behind its hull of competing phases."]}}